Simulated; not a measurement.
{"defect": "a dangling bond on N, backed by two Si", "passivant": "Se in place of the N", "place": "2.0 Å into the amorphous SiO₂ from interface 2, Si(001) under nitrided SiO₂", "stack": "nitrided SiO₂ on Si(001)", "series": ["one dangling bond's passivants (at H146, a dangling bond on N, backed by two Si) in a stack of nitrided SiO₂ on Si(001), by the passivant"], "model": "The clean cell has 262 atoms and is 12.2 × 12.2 Å in the plane. It repeats 18 Å of Si and 12 Å of amorphous SiO₂, with no vacuum. In the plane the Si has r²SCAN's lattice constant (a = 5.444 Å). The film is one small, fully bonded network of about 2.3 g/cm³, which stands in for the glass. It has six N atoms near interface 1 and three near interface 2, but its band edges and permittivity are taken as the pure oxide's. The channel's atoms with one, two and three bonds to O or N number 4, 4 and 2 at interface 1, and 4, 6 and 1 at interface 2. The cell is one of 48 networks that were annealed by switching bonds under a model of springs, with five H atoms on chosen sorts of site. The learned potential PET-MAD relaxed the lowest, and r²SCAN chose among eight for a low energy, a clean gap, a small field in the channel and a usual density. The cell was aged until 47 anneals and pushes with PET-MAD proposed nothing that r²SCAN put 0.01 eV lower. r²SCAN then relaxed its atoms and its period. A real interface has many local structures, and this is only one.", "method": "Plane-wave PAW DFT in our DFT code, with waves that fade out about a cutoff of 510 eV and end at 561, the one k-point (¼, ¼, ¼) and 0.01 eV of Gaussian smearing. The meta-GGA r²SCAN and the screened hybrid HSE06 each relaxed all the atoms, at a fixed lattice. The learned potential PET-MAD, which knows no charge, relaxed 11 starts of the bare defect and 15 with the passivant, and proposed their forms. Rough neutral single points, and then the relaxed states' orbitals, suggested which charges could be stable with the Fermi level between about -1.6 and 2.7 eV on HSE06's scale below. No charge past ±4 was tried, nor past ±2 in a cell that differs from the clean one only by an O atom or an added H. r²SCAN relaxed the likeliest forms, and any that were built by rule, with the charge +1, 0 or −1 when bare and +2, +1 or 0 with the passivant. HSE06 relaxed the lowest of them, and further starts. Each charge's lowest state was then solved again with a free spin and a search for lower electronic states. A charge counts only if it stays at the defect, and its periodic images are removed by this study's own solution of Komsa and Pasquarello's model for layered dielectrics. The single points are only of the charges that HSE06 holds. So small a cell can't show a shallow level. A layer's band edges are calculated apart, in the same functional on a k-mesh, and lined up by the potential at its inner atoms. They are the bulk material's, and lack a thin layer's confinement, though a monolayer's are those of the lone sheet. A crystal's have r²SCAN's shift from spin–orbit coupling, which nothing else has, and a glass's lie in the tails of its bands. No energy has vibrations or temperature.", "known_errors": "Against 10 measured activation energies of H₂'s reaction with dangling bonds and of the H's loss, with zero-point terms, HSE06 was 0.35 eV off on average (16% of their size). That missed our marks, but beat predicting no change between like cases. The others' mean misses were: HISS 0.36 eV (17%), r²SCAN 0.39 eV (18%). At the Si and Ge of a channel, its barriers counted from H₂ in the gas were on average 0.33 eV too low (21%), and its energies to free an H atom 0.48 eV too high (18%). Some of the measured barriers count from H₂ dissolved in the oxide, which could move that first error by 0.1 eV (6%) either way. Those are all in Si, SiGe, SiC or SiO₂, and no other material's, passivant's or step's energy was checked. r²SCAN's anharmonic X–H stretches were on average 2.6% from 12 measured ones, some of them on free surfaces. That failed our check, as it did no better between like cases than predicting no change. Against 10 measured levels of dangling bonds at Si and SiC under SiO₂, HSE06 was 0.58 eV off on average (28% of the gap). That failed our check, as it did no better between like cases than predicting no change. On Si its +1/0 levels were on average 0.31 eV too low (28%), and its 0/−1 levels 0.13 eV too high (12%). On SiC those of a C adatom over a second-layer C, which may not be the measured centre, were 2.01 eV too high (62%). Against 46 measured levels of main-group defects in bulk crystals, placed in the middle of such stacks' channels, HSE06 gave a value for 43, and was 0.13 eV off on average (7% of the gap). That missed our marks, but beat predicting no change between like cases. Against 24 measured levels of transition metals placed likewise, HSE06 was 0.18 eV off on average (13% of the gap). That passed our check. Against 9 measured levels in insulators, which are less surely assigned, HSE06 gave a value for 7, and was 0.54 eV off on average (8% of the insulator's calculated gap), mostly too low. That missed our marks, but beat predicting no change between like cases. Against 36 measured valence offsets at insulators, HSE06 was 0.73 eV off on average (36% of their size), mostly too low. That missed our marks, but beat predicting no change between like cases. HSE06's isotropic hyperfine couplings were a median of 22% from 9 measured ones. That missed our marks, but beat predicting no change between like cases. A 4×4 k-mesh moved r²SCAN's formation energies of seven defects by up to 0.03 eV (about 1%) in a stack on Si that is 12 Å wide, and a Si vacancy's by 0.18 eV (about 5%) in one of 11 Å. The search for forms had one round unless the method says two, and it can miss a lower one, above all in a glass. After one round, a harder search put some charge over 0.1 eV lower in r²SCAN in 18 of 70 random defects, by 0.55 eV on average (19% of those formation energies) and up to 1.3. After two, a third round did so in 8 of 50 others, by 0.47 eV on average (23% of those formation energies) and up to 1.0. A state with fewer than two unpaired electrons had our DFT code's light search for lower electronic states, and its standard one lowered none of 180 such states. In 139 defects, VASP's r²SCAN levels on the same structures differed by 0.02 eV on average (0.8% of the first layer's HSE06 gap). In 73 cases drawn at random, a wider search from another seed found a passivated form over 0.1 eV lower in r²SCAN for 21, by up to 3.44 eV (74% of its binding energy). In 69 cases, VASP's r²SCAN binding energy on the same structures differed by 0.03 eV on average (0.5%).", "notes": ["Bare: The defect may have further levels in its own layer's wider gap, since a charge whose orbital lies in the bands of Si can't be kept on it here.", "Bare: At a level outside the gap of Si, one of the two charges would in time give its carrier to those bands. It stays at the defect here, since this thin cell's gap is wider or its own atoms hold it.", "With the passivant: Other charges were tried only in r²SCAN, which gave none that HSE06 took up. This cell can't show a shallow level.", "With the passivant: The defect may have further levels in its own layer's wider gap, since a charge whose orbital lies in the bands of Si can't be kept on it here."], "conventions": "Edges, levels and orbitals count from each functional's own valence edge of Si, where that layer comes nearest to the bare defect. A built-in field makes that edge vary with depth, which moves any energy that changes the charge. A binding energy is what it takes to remove the passivant, and a reaction energy is negative where passivation gives energy off. A solid element has its r²SCAN structure, a dense k-mesh, and no spin unless it's Cr, Mn, Fe, Co or Ni. An energy at an edge or at mid-gap has the Fermi level there in Si, and each defect in its lowest held charge. Atoms keep their numbers in the clean stack, added ones follow those, and z runs across the layers. Each near atom is at its periodic image nearest the defect, so a bond may cross the cell's edge. An IAO charge is an atom's charge in our DFT code's intrinsic atomic orbitals.", "band_edges_eV": {"HSE06": {"Si": {"valence": 0.0, "conduction": 1.13}, "amorphous SiO₂": {"valence": -3.78, "conduction": 3.69}}, "HISS": {"Si": {"valence": 0.0, "conduction": 1.41}, "amorphous SiO₂": {"valence": -4.28, "conduction": 4.26}}, "TASK": {"Si": {"valence": 0.0, "conduction": 1.0}, "amorphous SiO₂": {"valence": -3.58, "conduction": 4.91}}, "r²SCAN": {"Si": {"valence": 0.0, "conduction": 0.76}, "amorphous SiO₂": {"valence": -3.2, "conduction": 3.16}}, "G₀W₀ from HSE06, in the bulk crystal, on HSE06's scale, with no like correction to the defect's levels": {"known_error": "G₀W₀'s edges aren't shown to be better than the hybrids'. It has no vertex terms or vibrations, its gap of Si is 1.41 eV, or 26% over the 1.12 measured at room temperature, and a start from r²SCAN made seven crystals' gaps 6 to 15% narrower.", "Si": {"valence": -0.55, "conduction": 0.86}}}, "reaction_energy_at_mid-gap_eV": {"exchanging atoms with trigonal Se and N₂ molecules": {"HSE06": 0.0, "HISS": -0.1, "r²SCAN": 0.25}}, "effect on the gap of Si": {"bare, it has the charge −1 across the gap, as a fixed charge or an ionised acceptor; with the passivant, it is neutral across the gap": ["HSE06", "r²SCAN"], "bare, it has a deep level in the gap; with the passivant, it is neutral across the gap": ["HISS"]}, "lowest_held_charges_as_the_Fermi_level_rises_through_that_gap": {"bare": {"HSE06": ["−1"], "HISS": ["0", "−1"], "TASK": ["−1"], "r²SCAN": ["−1"]}, "passivated": {"HSE06": ["0"], "HISS": ["0"], "r²SCAN": ["0"]}}, "charge_transition_levels_eV": {"bare": {"0/−1": {"HSE06": -0.24, "HISS": 0.05, "TASK": -0.67}}, "passivated": "No deep level was found."}, "agreement_of_the_functionals": {"all_give_the_reaction_with_the_elements_one_sign": false, "all_give_one_effect_on_the_gap": false}, "bare_at_mid-gap_in_HSE06": [{"charge": "−1", "net_spin_moment_mu_B": 0, "atoms": [{"atom": "N145", "bonds_angstrom": {"Si170": 1.624, "Si167": 1.627}, "bond_angles_degrees": [130.2], "iao_charge": -1.23, "iao_charge_in_the_clean_stack": -1.08}], "largest_move_of_a_host_atom_angstrom": {"within 5 Å": 0.13, "beyond": 0.07}, "localised_orbitals": [{"eV": -0.9, "spin": "both", "filling": 1.0, "share_on_the_near_atoms": 0.63, "largest_shares": {"N145": 0.45}}, {"eV": -0.71, "spin": "both", "filling": 1.0, "share_on_the_near_atoms": 0.46, "largest_shares": {"N145": 0.33}}, {"eV": -0.67, "spin": "both", "filling": 1.0, "share_on_the_near_atoms": 0.43, "largest_shares": {"N145": 0.27}}], "included_correction_for_periodic_images_eV": 0.13}], "passivated_in_HSE06": [{"charge": "0", "net_spin_moment_mu_B": 0, "atoms": [{"atom": "Se263", "bonds_angstrom": {"Si167": 2.222, "Si170": 2.223}, "bond_angles_degrees": [104.5], "iao_charge": -0.36}], "new_bonds_angstrom": {"Si167–Se263": 2.22, "Si170–Se263": 2.22}, "largest_move_of_a_host_atom_angstrom": {"within 5 Å": 0.37, "beyond": 0.21}, "included_correction_for_periodic_images_eV": 0.0, "near_atoms_angstrom": {"Se263": [0.0, 0.0, 0.0], "Si167": [1.83, 1.26, -0.09], "Si170": [0.76, -2.04, 0.44], "O188": [-0.31, 1.56, 2.5], "O242": [-2.55, 0.4, 1.5], "O259": [0.74, -2.73, -1.02], "O261": [1.66, 2.13, -1.45], "O256": [-1.48, 0.84, -2.55], "O257": [3.13, 0.35, -0.11], "O224": [1.89, 2.23, 1.21], "O193": [-0.3, -2.86, 1.34], "O237": [2.18, -2.06, 1.22], "O217": [-2.82, -1.58, -0.36], "O231": [0.24, -1.11, -3.12], "Si4": [-1.72, 0.81, 2.84], "Si154": [-3.5, -0.31, 0.4], "Si9": [1.27, 1.94, 2.71]}}], "charges_tried_and_not_held_with_the_passivant": {"r²SCAN": {"+2": "a hole lay in the stack's own filled states, wholly or in part", "+1": "a hole lay in the stack's own filled states, wholly or in part"}}, "run_times": ["r²SCAN relaxation in our DFT code, 10 runs (261 to 262 atoms): 54 to 334 s each on 16 vCPUs (AMD EPYC).", "search of the defect's forms with the learned potential PET-MAD, 2 runs (261 atoms): 152 to 244 s each on 16 vCPUs (AMD EPYC).", "r²SCAN single point with a search for lower states in our DFT code, 3 runs (261 to 262 atoms): 115 to 120 s each on 16 vCPUs (AMD EPYC).", "r²SCAN rough single points on the proposed forms in our DFT code, 3 runs (261 atoms): 41 to 114 s each on 16 vCPUs (AMD EPYC).", "HSE06 relaxation in our DFT code, 3 runs (261 to 262 atoms): 17 to 28 s each on one H200.", "HSE06 single point with a search for lower states in our DFT code, 3 runs (261 to 262 atoms): 33 to 53 s each on one H200.", "HSE06 relaxation in our DFT code (261 atoms): 28 s on one H100.", "HISS single point with a search for lower states in our DFT code, 3 runs (261 to 262 atoms): 62 to 87 s each on one H200.", "TASK single point with a search for lower states in our DFT code, 3 runs (261 to 262 atoms): 135 to 449 s each on 16 vCPUs (AMD EPYC).", "HSE06 relaxation in our DFT code (261 atoms): 260 s on 16 vCPUs (AMD EPYC).", "HSE06 single point with a search for lower states in our DFT code (261 atoms): 525 s on 32 vCPUs (AMD EPYC).", "HISS single point with a search for lower states in our DFT code (261 atoms): 544 s on 32 vCPUs (AMD EPYC)."]}